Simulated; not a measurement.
{"formula": "Y2ScZn2", "space_group": "Immm", "property": "orbital make-up of the electronic states", "method": {"name": "r²SCAN, with Löwdin's projections of the states", "program": "our DFT code", "known_error": "In our tests on 61 crystals, our DFT code and VASP agreed within 0.05 eV on a centre and 1 point on a share nine times in ten, but another choice of orbitals often changes a share by 10 to 60% of itself, and typically moves a centre by 0.1 eV, or by 0.3 for an early metal's d and 0.7 for a metal's p."}, "notes": ["Our DFT code projects the states on free atoms' orbitals, made orthogonal by Löwdin's method, and our own script averages over energy, so counts and shares are approximate.", "A shell's centre is the mean energy of the middle 80% of its filled states, over all its element's atoms, and its marks are the means around their 10% and 90% points. Its count includes its share of the bonds, so a formally empty shell has one too.", "In our tests against measurement (in arXiv:1505.05245 and arXiv:2007.11150), r²SCAN put the d states of Zn and Cd 1.6 to 3.2 eV too high.", "Energies are from the Fermi level, and states are counted down to −17 eV. A shell may have gaps between its marks, so its centre is a mean and needn't be a level. Weight in a distant band can pull a mark far out, and the centre too.", "Densities of states are of both spins, and are converged to about 5%, except beside narrow peaks and in dips. Those at the Fermi level are averaged over about 0.1 eV, so beside a steep edge they take in its tail.", "The rest of the states lies in shells that aren't named, such as most elements' outer s, or in no orbital, as between the atoms. Most metals' empty p shells aren't projected on, so their neighbours' counts and shares take in part of that weight.", "The d shells of Y and Sc are wide enough to take in part of the neighbours' states, so their weight in the filled states and at the Fermi level can be too high.", "The remaining notes are on the crystal's structure and ground state.", "r²SCAN can give a metal moments that are too large, or that the real one lacks, and can choose the wrong order."], "structure": {"cell": {"a": 3.841, "b": 6.516, "c": 9.654}, "sites": [["Y", "4i", 0, 0, 0.2943], ["Sc", "2b", 0, 0.5, 0.5], ["Zn", "4g", 0, 0.3006, 0]], "relaxed_in": "r²SCAN", "starting_structure": "a calculated one from the Alexandria database"}, "values": {"filled_shells": {"Y 4d": {"electrons_per_atom": 2.3, "centre_eV": -1.19, "lower_mark_eV": -4.2, "upper_mark_eV": -0.1}, "Sc 3d": {"electrons_per_atom": 1.9, "centre_eV": -0.97, "lower_mark_eV": -3.5, "upper_mark_eV": -0.2}, "Zn 3d": {"electrons_per_atom": 9.9, "centre_eV": -7.12, "lower_mark_eV": -7.4, "upper_mark_eV": -6.9}}, "states_at_the_fermi_level_per_eV_per_atom": 0.94, "mean_states_per_eV_per_atom_in_ranges_from_the_fermi_level": {"−1.5 to 0 eV": 0.88, "−0.3 to 0 eV": 1.36, "0 to 0.3 eV": 0.74, "0 to 1.5 eV": 0.94}, "shares_at_the_fermi_level_percent": {"Y 4d": 52, "Sc 3d": 23, "the rest": 25}, "states_at_the_fermi_level_per_eV_per_atom_of_its_element": {"Y 4d": 1.22, "Sc 3d": 1.07, "Zn 3d": 0.011}}, "ground_state": {"method": "r²SCAN", "program": "our DFT code", "energy_above_hull_meV_per_atom": 77, "magnetic_order": "ferromagnetic"}, "notes_on_the_results": {"notes": ["Within 1.5 eV of the Fermi level the density of states, per eV and atom and averaged over about 0.1 eV, is highest (1.50) at −0.20 eV. It stays above half of that from −0.68 to +0.13 eV. Within 1.5 eV of the Fermi level it is lowest (0.37) at the lower end of that range."]}, "run_times": {"this_property": ["Our DFT code, r²SCAN single point with density of states (5 atoms, 11×11×11 k-mesh, 20×20×20 k-mesh for the density of states, spin-polarised): 71 s on 16 vCPUs (Intel Xeon)."]}}